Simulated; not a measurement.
{"formula": "Cs2Mn3ScF12", "space_group": "R-3m", "property": "band gap", "method": {"name": "HSE06, without phonons or spin–orbit coupling", "program": "dft", "known_error": "In our tests HSE06 and r²SCAN disagreed on which magnets are half-metals, as on Co₂MnSi and Co₂FeSi, and we have no test of one spin's gap against measurement."}, "notes": ["HSE06 exaggerates a metal's splitting of the spins, and can make a half-metal of one that really has no such gap, or no moments.", "The calculation keeps the crystal's symmetry, so it could miss a gap that needs orbitals or charges to order, or atoms to pair.", "The remaining notes are on the crystal's structure and ground state.", "r²SCAN+U can choose the wrong magnetic order, or give one to a crystal that really has none."], "caution": "The crystal's structure or ground state is in some doubt; see the notes after the results.", "structure": {"cell": {"a": 7.477, "c": 19.048}, "sites": [["Cs", "6c", 0, 0, 0.38], ["Mn", "9d", 0.5, 0, 0.5], ["Sc", "3a", 0, 0, 0], ["F", "18h", 0.1282, 0.8718, 0.1871], ["F", "18h", 0.1297, 0.8703, 0.9416]], "relaxed_in": "r²SCAN+U (U = 1.7 eV on Mn)", "starting_structure": "a calculated one from the Alexandria database"}, "values": {"band_gap_eV": 0.0, "gap_of_one_spin_eV": 8.96, "sizes_of_the_largest_moments_within_atomic_spheres_μB": {"Mn": 3.96}}, "ground_state": {"method": "r²SCAN+U", "program": "dft", "energy_above_hull_meV_per_atom": 0, "band_gap_eV": 0.0, "magnetic_order": "ferromagnetic", "kind_of_order_is_decided_in_this_method": false}, "notes_on_the_results": {"notes": ["The bands touch, cross or nearly do, so any gap is under 0.05 eV.", "The band edges aren't followed once the gap has closed, so how far the bands overlap or have crossed is unknown.", "It is a half-metal in HSE06: the minority spin has a gap of 8.96 eV, with the Fermi level about 4.7 eV above the gap's lower edge.", "In r²SCAN+U it is a half-metal too.", "The remaining notes are on the crystal's structure and ground state.", "The magnetic order is undecided, since the lowest states are too close to rank with confidence.", "The crystal comes out as a metal with its U, which suits insulators: a U favours moments, and an order of charges or orbitals that would open a gap can be missed."]}, "run_times": {"this_property": ["HSE06 single point with band energies (18 atoms, 4×4×4 k-mesh, bands at 1 k-point, spin-polarised): 89 s on 16 vCPUs (Intel Xeon).", "HSE06 single point with band energies (18 atoms, 4×4×4 k-mesh, bands at 1 k-point, spin-polarised): 63 s on 32 vCPUs (Intel Xeon).", "PBEsol+U single point, 2 runs (18 atoms, 2×2×2 k-mesh, spin-polarised): 17 to 18 s each on 4 vCPUs (Intel Xeon).", "PBEsol+U search for the lowest filling of the orbitals (18 atoms, 2×2×2 k-mesh, spin-polarised, light settings): 21 s on 4 vCPUs (Intel Xeon).", "Together these used 61 vCPU-minutes."]}}